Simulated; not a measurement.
{"formula": "PdBi", "space_group": "P6_3/mmc", "property": "Bader charges", "method": {"name": "r²SCAN, with Bader's analysis of the density", "program": "our DFT code", "known_error": "In our tests on over 100 crystals, our DFT code's and VASP's mean charges of an element differed by 0.01 e in the median, and by about 0.3 e at most, in perchlorates, where our DFT code's match a calculation with all the electrons."}, "notes": ["A Bader charge is not an oxidation state: in a salt it's usually smaller, and in an alloy it also counts how the atoms share the space.", "Our own script averages the atoms' charges, and gives any maximum of the density on a bond between two like atoms of a non-metal or metalloid to those atoms.", "Electrons between the atoms, as in an electride, count as an atom's unless the density has a maximum there.", "The values leave out spin–orbit coupling."], "values": {"mean_charges_e": {"Pd": -0.43, "Bi": 0.43}, "mean_basin_volumes_Å3": {"Pd": 19.8, "Bi": 25.5}}, "structure": {"cell": {"a": 4.265, "c": 5.747}, "sites": [["Pd", "2a", 0, 0, 0], ["Bi", "2c", "1/3", "2/3", 0.25]], "relaxed_in": "r²SCAN", "starting_structure": "a measured one from the Crystallography Open Database"}, "ground_state": {"method": "r²SCAN", "program": "our DFT code", "energy_above_hull_meV_per_atom": 0, "magnetic_order": "none"}, "run_times": {"this_property": ["Our DFT code, r²SCAN single point with Bader charges (4 atoms, 3,072 k-points): 18 s on 4 vCPUs (Intel Xeon)."]}}